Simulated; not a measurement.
{"formula": "LaCuO2", "space_group": "R-3m", "property": "point defect", "of": {"defect": "Co on Cu's site"}, "method": {"name": "HSE06 supercell at one k-point, with the atoms held where r²SCAN left them after a search in PBEsol, and corrected for its size", "program": "VASP 6.6.1, with our DFT code for the band gap and the permittivities, and pydefect 0.10.1 for the correction", "known_error": "Twelve levels of V to Ni in five semiconductors, none an oxide or halide, lay 0.2 eV too near the valence band on average and up to 0.75."}, "notes": ["Charges from +4 to −4 were calculated, in a supercell of 48 atoms whose images lie 9.8 Å apart. There, at one mean-value k-point, away from Γ, VASP relaxed 43 defect structures with PBEsol, and then, with r²SCAN, the best at each charge that the defect held. A relaxation stops, often at its first step in the second functional, once it is predicted to gain under 4 meV more in the first or 8 meV in the second, and that gain is counted. One that runs out of steps may have up to 50 meV left. The size correction (after Kumagai and Oba) uses a static permittivity of 8.3 to 14.2 by axis.", "Only the nearest neighbours are listed, so longer bonds may be left out.", "The remaining notes are on the crystal's structure and ground state.", "r²SCAN binds monovalent Cu in oxides too weakly against divalent Cu and the metal, by about 0.1 eV for each Cu atom in our test against measurement. So it makes Cu₂O unstable against CuO and Cu, though the real one is stable.", "r²SCAN puts Cu's and Ag's filled d levels too high, so such a compound's gap is typically 0.8 to 1.5 eV too narrow, and can close."], "caution": "Some of these results are doubtful; see the notes after them.", "structure": {"cell": {"a": 3.853, "c": 16.889}, "sites": [["La", "3a", 0, 0, 0], ["Cu", "3b", 0, 0, 0.5], ["O", "6c", 0, 0, 0.3937]], "relaxed_in": "r²SCAN", "starting_structure": "a measured one from the Crystallography Open Database"}, "values": {"host_band_gap_eV": 3.87, "stable_charges": [1, 0, -2], "transition_levels": [{"charges": "+1/0", "above_valence_band_eV": 1.21, "below_conduction_band_eV": 2.65}, {"charges": "0/-2", "above_valence_band_eV": 3.78, "below_conduction_band_eV": 0.09}]}, "ground_state": {"method": "r²SCAN", "program": "our DFT code", "energy_above_hull_meV_per_atom": 19, "magnetic_order": "none"}, "notes_on_the_results": {"notes": ["VASP then ran HSE06 on five of the defect's structures and on the perfect cell, with the atoms held. Those are the states that were stable in r²SCAN or might become so, and the hybrid hasn't tested any other charge. The valence-band top is the perfect cell's highest level, moved by r²SCAN's step from its k-point to the true top, and the gap of 3.9 eV is HSE06's by our DFT code.", "As the Fermi level rises through the gap, the defect's charge goes from +1 to 0, then −2. (+1/0) lies 1.21 eV above the valence-band top and 2.65 eV below the conduction-band bottom. (0/−2) lies 3.78 eV above the valence-band top and 0.09 eV below the conduction-band bottom. It takes more than one electron at once (negative U), and there the charge −1 lies 0.30 eV higher.", "Counting from the valence-band top, the study from r²SCAN's energies, in the same gap, has (+1/0) at 1.24 eV; (0/−2) at 3.60 eV.", "At a charge of +1, with three unpaired electrons and 89% of the atoms' spin on one Co, it has 2 O at 1.73 Å, where Cu had 2 O at 1.79 Å. At a charge of 0, with two unpaired electrons and 95% of the atoms' spin on one Co, it has 2 O at 1.79 Å, where Cu had 2 O at 1.79 Å. At a charge of −2, with two unpaired electrons and 95% of the atoms' spin on one Co, it has 2 O at 1.89 Å, where Cu had 2 O at 1.79 Å, and lies 0.5 Å off the site, and 2 Cu atoms have moved 0.9 Å towards the defect's site.", "At a charge of +4 at least one starting structure didn't settle, or rearranged the whole cell, and is left out. Where Co has a partly filled d or f shell, its levels are less sure, since its structures and spins are r²SCAN's, and a hybrid too can misplace such a shell. Much of the conduction-band bottom lies on La, whose 4f levels r²SCAN misplaces, so the defect's levels are less sure than usual. That near the conduction-band bottom, and at so high a charge, (0/−2) may not lie in the gap at all, given the error of the correction for the cell's size.", "HSE06 often makes so wide a gap too narrow, by a few tenths of an eV or, in the widest, by over 2 eV, so levels may lie further from one edge or both than is given, and one just inside the true gap may be missed."]}, "run_times": {"this_property": ["Our DFT code, r²SCAN single point (4 atoms, 196 k-points): 6 s on 4 vCPUs (AMD EPYC).", "Our DFT code, HSE06 single point with band energies (4 atoms, 196 k-points, bands at 1 k-point): 17 s on 16 vCPUs (AMD EPYC).", "Our DFT code, r²SCAN single point with band energies (4 atoms, 256 k-points, bands at 4 k-points): 6 s on 4 vCPUs (AMD EPYC).", "Our DFT code, r²SCAN DFPT Γ-point phonons, permittivity and Born charges with their ground state (4 atoms, 196 k-points, further k-points of its own for the field's response): 22 s on 4 vCPUs (AMD EPYC).", "pydefect, finite-size charge corrections, 46 runs: 1 to 3 s each on 4 vCPUs, summing to 1.7 min.", "Its runs, timed or not, include those on the perfect crystal, and the semilocal search for the defect's structures."]}}